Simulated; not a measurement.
{"formula": "Nb2OF8", "space_group": "P2/c", "property": "point defect", "of": {"defect": "F vacancy", "site": ["F", "4g", 0.4642, 0.105, 0.081]}, "method": {"name": "r²SCAN+rVV10 supercell at one k-point, searched from several starting structures in PBEsol, relaxed in VASP, given its energies by single points in our DFT code, corrected for its size, and set against HSE06's band edges", "program": "VASP 6.6.1 for the supercells' structures, with our DFT code for their energies, our DFT code for the band edges and the permittivity, our DFT code for the search for higher spins, and pydefect 0.10.1 for the correction", "known_error": "Seven anion vacancies' levels were 0.6 eV from measured ones on average; formation energies were 0.5 eV off for Schottky and Frenkel pairs, nearly all in halides, and a like calculation of neutral oxygen vacancies was 0.8 eV off. All those tests but the oxygen vacancies' had VASP's energies for the supercells, and not our DFT code's. For those energies the cells weren't relaxed again in our DFT code, which would usually change the energies only slightly. A capture's relaxation and emission peak are more sensitive to that."}, "notes": ["Only the nearest neighbours are listed, so longer bonds may be left out. In such a compound of Nb, HSE06's gap may be too wide as well as too narrow, and the levels' depths err with it. The edges' error also passes into the formation energies of charged states, and of those with a shallow or localised carrier.", "The remaining notes are on the crystal's structure and ground state.", "In a wide-gap oxide of Ti, V, Nb, Ta, Mo or W, the gap in r²SCAN+rVV10 is typically 0 to 15% below the measured edge of absorption, by our tests."], "caution": "Some of these results are doubtful; see the notes after them.", "structure": {"cell": {"a": 8.514, "b": 4.965, "c": 15.336, "beta": 105.94}, "sites": [["Nb", "4g", 0.036, 0.0937, 0.1538], ["Nb", "4g", 0.422, 0.2376, 0.6197], ["O", "4g", 0.2048, 0.06, 0.6277], ["F", "2e", 0, 0.8149, 0.25], ["F", "2f", 0.5, 0.9249, 0.25], ["F", "4g", 0.0197, 0.4261, 0.0987], ["F", "4g", 0.1374, 0.069, 0.9286], ["F", "4g", 0.1485, 0.2335, 0.2775], ["F", "4g", 0.3273, 0.3804, 0.5074], ["F", "4g", 0.3518, 0.5175, 0.682], ["F", "4g", 0.3656, 0.3508, 0.8595], ["F", "4g", 0.4642, 0.105, 0.081]], "relaxed_in": "r²SCAN+rVV10", "starting_structure": "a calculated one from the Materials Project"}, "values": {"host_band_gap_eV": 6.38, "stable_charges": null, "transition_levels": [{"charges": "+1/0", "above_valence_band_eV": 4.94, "below_conduction_band_eV": 1.44}], "formation_energy_with_fermi_level_at_valence_band_top_eV": {"+1": -4.14, "0": 0.81}, "formation_energy_with_fermi_level_in_mid_gap_eV": -0.95, "growth_for_these_energies": {"favours_the_defect": "most", "chemical_potentials_from_elements_at_0_K_eV": {"F": -3.8}, "in_equilibrium_with": ["the phases into which the crystal would decompose, in its place", "solid NbF₅ from the Materials Project", "solid Nb₂F₅ from the Materials Project"]}, "opposite_growth": {"chemical_potentials_from_elements_at_0_K_eV": {"F": -2.41}, "in_equilibrium_with": ["the phases into which the crystal would decompose, in its place", "O₂ gas at 1000 K and 1 bar", "solid NbF₅ from the Materials Project", "solid NbOF₃ from our own calculations"], "adds_to_formation_energy_eV": 1.4}, "unpaired_electrons": {"+1": 0, "0": 1}, "capture_of_a_carrier": {"charge_before": 0, "captures": "hole", "zero_phonon_line_eV": 4.94, "relaxation_energy_eV": null, "mean_phonon_energy_meV": null, "huang_rhys_factor": null, "classical_barrier_to_nonradiative_capture_eV": null, "emission_peak_if_radiative_eV": null, "emission_width_at_300_K_eV": null}}, "ground_state": {"method": "r²SCAN+rVV10", "program": "our DFT code", "energy_above_hull_meV_per_atom": 42, "magnetic_order": "none"}, "notes_on_the_results": {"notes": ["Charges from +1 to −1 were calculated, in a supercell of 88 atoms whose images lie 9.9 Å apart. There, at one mean-value k-point, away from Γ, VASP relaxed seven defect structures with PBEsol, and then, with r²SCAN+rVV10, the best at each charge that the defect held. A relaxation stops, often at its first step in the second functional, once it is predicted to gain under 4 meV more in the first or 8 meV in the second, and that gain is counted. One that runs out of steps may have up to 50 meV left. The size correction (after Kumagai and Oba) uses a static permittivity of 5.1 to 8.0 by axis. Of three sites it is on the one that is lowest at a charge of +1, by 0.03 and 0.25 eV in PBEsol. Its other charges were started only there, and on another site its levels may differ. Of the nine sites that F has, only three were calculated.", "Aligned by the mean electrostatic potential, HSE06's valence-band top lies 0.87 eV below r²SCAN+rVV10's, and its conduction-band bottom 0.43 eV above r²SCAN+rVV10's, whose gap is 5.08 eV with the supercell's settings. Unless it is said below, a deep level stays put while those edges move, so its depth changes by that edge's shift.", "The formation energies and levels are from single points in our DFT code with r²SCAN+rVV10, at the same k-point, on the structures that VASP relaxed: the perfect cell's and the defect's at charges of +1, 0 and −1. The elements' energies are our DFT code's too, as the chemical potentials are. The structures, the spins, the orbitals that decide which states count and the relaxation that follows a capture are VASP's. So are r²SCAN's own gap and band edges above, and the energy by which the perfect crystal traps a carrier, which therefore compares only roughly with the energies here.", "At a charge of +1, one F atom nearby moves 1.2 Å, to lie between two empty sites, and then has 1 Nb at 1.85 Å. At a charge of 0, with one unpaired electron and 84% of the atoms' spin on two Nb, one F atom nearby moves 1.6 Å, to lie between two empty sites, and then has 1 Nb at 1.87 Å.", "These energies put the crystal 42 meV per atom above its competing phases of other formulas, so it is taken as level with them, which narrows the chemical potentials' range or fixes them.", "Where a closed shell's last filled and first empty orbitals lay close in energy and were at least partly localised, our DFT code relaxed it in r²SCAN+rVV10 both without spin and as a triplet. For the charge of −1, where they lay 0.04 eV apart, the triplet puts an electron into the conduction band, and so isn't counted as a state of the defect; its total energy is 0.31 eV lower than the closed shell's. With the true, wider gap the defect might hold such a triplet, so the spin at −1 is unsure in r²SCAN+rVV10. No state with opposed spins and no net moment was sought.", "For the charge of −1 the higher spin is passed over only for how its spread carriers are counted. With the true, wider gap the defect might hold them otherwise than in r²SCAN+rVV10, and that spin might then be the lower. So the energy at a charge of −1 turns on that, and isn't settled. That leaves the list of stable charges unsettled.", "At a charge of 0 the defect can capture a hole from the valence-band top, which frees 4.94 eV. The energy that the atoms then give to phonons is too sensitive to the small forces that were left on the initial structure, so it isn't given, and nor is what follows from it. Any error in HSE06's gap passes into these energies. The hole is taken from its band's edge, though by this method it first traps itself in this crystal, by 1.63 eV, which would lower the zero-phonon line by as much.", "This method gives each carrier all of its band edge's move from r²SCAN to HSE06, or none of it, though a carrier may really take a part. Carriers in a wide orbital are given all of it, which raises the calculated state by 0.9 eV at a charge of −1, and may be too much. So the energy at a charge of −1 turns on that, and isn't settled.", "These numbers aren't settled, and are only for information. The charges that came out stable are +1 and 0. With the Fermi level at the valence-band top, the formation energy came out at 7.93 eV at a charge of −1.", "F₂ and O₂ are taken as no richer than at 1000 K and 1 bar, and all else is at 0 K. With the Fermi level less than 4.14 eV above the valence-band top its energy is below zero, so it would form until it had pushed the Fermi level back.", "The remaining notes are on the crystal's structure and ground state.", "The crystal's relaxation moved far from the starting structure."]}, "run_times": {"this_property": ["Our DFT code, r²SCAN single point (44 atoms, 18 k-points): 27 s on 4 vCPUs (Intel Xeon 6975P-C).", "Our DFT code, r²SCAN single point (44 atoms, 64 k-points): 20 s on 16 vCPUs (AMD EPYC).", "Our DFT code, r²SCAN single point with band energies, 4 runs (44 atoms): from 12 s (18 k-points, bands at 11 k-points) to 29 s (18 k-points, bands at 60 k-points) on 16 vCPUs, summing to 83 s.", "Our DFT code, HSE06 single point with band energies (44 atoms, 8 k-points, bands at 2 k-points): 2.2 min on 16 vCPUs (AMD EPYC).", "Our DFT code, r²SCAN DFPT Γ-point phonons, permittivity and Born charges with their ground state (44 atoms, 18 k-points, further k-points of its own for the field's response): 3.5 min on 16 vCPUs (Intel Xeon).", "pydefect, finite-size charge corrections, 10 runs: 2 to 4 s each on 4 vCPUs, summing to 26 s.", "Our DFT code, r²SCAN+rVV10 relaxation of a supercell's atoms, to compare its spins, 2 runs (87 atoms, 1 k-point): 5.3 min (5 steps) and 22 min (spin-polarised, 7 steps) on 4 vCPUs (Intel Xeon).", "Our DFT code, r²SCAN+rVV10 single point, 4 runs (1 k-point): from 27 s (87 atoms, charged cell) to 69 s (88 atoms) on 4 vCPUs (Intel Xeon), summing to 2.8 min.", "Our DFT code, r²SCAN+rVV10 single point with band energies (44 atoms, 36 k-points, bands at 4 k-points): 2.1 min on 4 vCPUs (Intel Xeon).", "Its runs, timed or not, include those on the perfect crystal, and any on an element, but not those behind its hull of competing phases."]}}